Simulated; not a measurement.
{"formula": "ZrNi5", "space_group": "F-43m", "property": "sound speeds, the Debye temperature, and rough estimates of the thermal conductivity", "method": {"name": "Christoffel's equation for sound, starting from the crystal as relaxed in MS2", "program": "VASP 6.6.1", "run_in": "MS2", "by_quantity": ["Debye temperature, longitudinal speed of sound, transverse speed of sound: MS2, from the elastic constants"], "in_general": "The elastic constants, from strained cells in the ground state's own method, give the speeds and the Debye temperature. Cahill's model gives the conductivity of a glass, and Slack's formula a rough one for the crystal, with no scattering calculated and the anharmonicity guessed from Poisson's ratio. In our test on 51 measured crystals, with r²SCAN's elastic constants, Slack's was typically off by a factor of 2.6, either way. The ground state's own program gives the stresses. Our own scripts fit the elastic constants to them, and apply the published formulas.", "caveats": ["In our tests on magnetic metals, MS2's runs in VASP on one structure settled in states up to 0.17 eV per atom apart."]}, "structure": {"cell": {"a": 6.634}, "sites": [["Zr", "4a", 0, 0, 0], ["Ni", "4c", 0.25, 0.25, 0.25], ["Ni", "16e", 0.6232, 0.6232, 0.6232]], "relaxed_in": "MS2", "starting_structure": "a calculated one from the Materials Project"}, "values": {"longitudinal_sound_speed_of_a_polycrystal_in_km/s": 6.24, "shear_sound_speed_of_a_polycrystal_in_km/s": 3.46, "Debye_mean_of_the_sound_speeds_in_km/s": 3.85, "highest_sound_speed_in_any_direction_in_km/s": 6.34, "lowest_sound_speed_in_any_direction_in_km/s": 3.27, "acoustic_impedance_of_a_polycrystal_in_MRayl": 54.6, "Debye_temperature_from_the_elastic_constants_in_K": 499, "least_lattice_thermal_conductivity_at_300_K_by_Cahill's_model_in_W/(m_K)": 1.16, "lattice_thermal_conductivity_at_300_K_by_Slack's_formula_in_W/(m_K)": null}, "notes_on_the_results": {"notes": ["Sound, from the elastic constants by VASP's MS2: in a polycrystal 6.24 km/s lengthwise and 3.46 in shear, from a bulk modulus of 200 GPa, a shear modulus of 105 GPa and a density of 8.75 g/cm³. Its acoustic impedance is 54.6 MRayl.", "The three waves' speeds in km/s are 6.09, 3.60 and 3.60 along a. Over all directions they range from 3.27 to 6.34.", "Debye temperature: 499 K, from a mean speed of 3.85 km/s, which is over the single crystal's directions and weights the slowest waves most.", "Cahill's model gives 1.16 W/(m K) at 300 K for the conductivity that its lattice would have as a glass, which is roughly the least that it could have.", "In MS2 it is a metal, whose electrons carry and scatter heat, so Slack's estimate is left out."]}, "run_times": {"this_calculation": ["The learned potential PET-OMat, finite-difference Hessian to precondition DFT's relaxation, 3 runs (6 atoms): 11 s each on 4 vCPUs (AMD EPYC), summing to 33 s.", "VASP, MS2 relaxation in a fixed cell for the elastic constants, 2 runs (6 atoms, 15×15×15 k-mesh, spin-polarised): 39 min (3 steps) and 53 min (4 steps) on 32 vCPUs.", "VASP, MS2 relaxation in a fixed cell for the elastic constants (6 atoms, 15×15×15 k-mesh, spin-polarised, 2 steps): 14 min on 16 vCPUs (AMD EPYC).", "Together these used 53 vCPU-hours."]}}